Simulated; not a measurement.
{"property": "capture of carriers at a defect's level", "host": "α-quartz SiO₂", "formula": "SiO2", "space_group": "P3_221", "defect": "C on a site of Si next to an interstitial H", "symbol": "C_Si–H_i", "level": "(+1/0)", "method": "Every value is calculated by DFT, and not measured, in our plane-wave PAW DFT code. Each is under its method's name: the screened hybrid HSE06; DD-r²SCAN, which is r²SCAN with a share of 1/ε∞ = 0.417 of unscreened exact exchange; the middle-range hybrid HISS; or plain r²SCAN, whose gap is too narrow. The cell has 144 sites, on r²SCAN's lattice, with one mean-value k-point and smooth cutoffs centred on 510 eV (HSE06 and HISS) and 540 eV (DD-r²SCAN and r²SCAN). Each charge's start came from a search of many sites, shapes and spins in r²SCAN and HSE06, on an earlier build. HSE06 relaxed those starts. To find two states that a downhill path joins, one charge's structure is then given the other charge and relaxed. Each method relaxed both states at those spins, and followed each along the line through the minima, with closed shells kept unpolarised. Lower electronic states were searched for at both minima's structures, and not at the other points. The points take a looser SCF tolerance than the default, which moved a test's energy by under 0.2 meV. Where the carrier leaves its orbital on the defect, the difference of the two curves is extended as a straight line. Levels have Kumagai and Oba's correction (Phys. Rev. B 89, 195205), and count from that method's own band edges. The ions beyond the cell are added, as a second vibration that a point charge displaces, to the relaxation energies, Huang–Rhys factors, light, barriers and cross-sections. Cross-sections follow Alkauskas, Yan and Van de Walle (Phys. Rev. B 90, 075202), on each method's anharmonic curves. All take HSE06's electron–phonon coupling with the bands within 26 meV of the edge, uncorrected for the cell's charge, and a point charge's Sommerfeld factor at HSE06's harmonic mean mass. That analysis is by our own code. There is no spin–orbit coupling, dispersion term, vibrational entropy or narrowing of the gap by vibrations.", "lab_check": {"result": "This kind missed most of the marks that were set before it was compared with measurements. Only its levels passed. The figures are HSE06's, mostly for Si, Ge and GaN, and no gate oxide or silicon nitride was checked.", "levels": "Passed in HSE06 and DD-r²SCAN, and missed in the other two. 55 of 57 were found, and missed by 0.13 eV on average (10% of the gap), and by up to 0.67. DD-r²SCAN's missed by 0.13, HISS's by 0.18 and r²SCAN's by 0.28. Differences within a host missed by 0.14 eV, which is 90% of their mean size, though those over 0.2 eV had the right sign in 93% of pairs. The only three in oxides (Ga₂O₃ and ZnO) were all about 0.4 eV too shallow (34 to 71% of their depth). HSE06's gaps of GaN and AlN are 8% too narrow, and the other hybrids' 5 to 16% too wide. Oxides' gaps may be further off.", "relaxation_energies": "Missed. 20 were too large by 0.17 eV on average (53% of the measured mean), as an offset and not a factor, and the other hybrids' were larger still. In GaN about 0.07 eV of that comes from how the measured ones are defined. Changes within a host were good to 28%, and those over 0.1 eV had the right sign in 96% of pairs. Ten phonon energies were 37% too low, largely as they leave out the ions beyond the cell.", "light": "Missed. All 16 energies were too low, by 0.45 eV on average (17%; DD-r²SCAN's missed by 12% and HISS's by 11%) and by up to 1.3 in ZnO, though changes over 0.2 eV within a host all had the right sign. Ten widths in GaN were within 11% on average, but their order was unreliable.", "cross_sections": "Missed badly. 30 of 44 got a value. The 16 that release under three times their relaxation energy were off by a median factor of 10, and by up to 10⁵. The other 14 were off by a median factor of about 6,000, and by up to 10¹⁰ or more, nearly all too low, as were all 7 at attractive centres.", "barriers": "Missed. The cross-sections' own had a value for only 11, which missed by 0.02 eV on average, or as much as their size. Of the 16 classical barriers on the curves, 8 were under 0.1 eV, and the rest were 0.12 to 2.3 eV. So a high barrier or a small cross-section here doesn't show that the real capture is slow."}, "known_error": "A random sample, of 69 levels of 25 defects, was repeated in HSE06 in a cell about twice as large, at one k-point. In gaps over 2 eV the levels moved by 0.3% of the gap on average, the relaxation energies by 1.5% of their mean and the barriers by 5% of theirs. In narrower gaps those were 1.3%, 7% and 27%, the last mostly in a few cases. Cross-sections typically moved under twofold, but at worst by over 10⁵ (in Ge). By the later, fuller set of those repeats, about one in nine distances between the minima, and one in seven Huang–Rhys factors, moved by 10% or more. Searching 26 crossings in all coordinates changed their barriers by about 20% of their mean, and lowered 5 by over 0.1 eV. In a small cell, VASP's HSE06 repeated 172 sums of the two relaxation energies to 0.3% of their mean in the wider gaps, and to 0.5% in the narrower. In one more it ended in another electronic state, and was 55% higher. A barrier that rests on an extended curve is rough. Searching 61 defects again, with three times the random moves, found a lower state at 7 of their 183 stable charges (4%).", "definitions": "Q is the mass-weighted distance along the straight line from the higher charge's minimum (x = 0) to the lower's (x = 1). A charge's relaxation energy is its energy at the other's structure above its own minimum. Its phonon energy is from the cell's curvature along Q about that minimum, and its Huang–Rhys factor counts the phonons in its relaxation. A barrier on the curves is the least classical energy at which the two states meet, with the carrier at its band's edge. Tunnelling or a crossing off the line can make a real activation energy far lower, and a repulsive centre's field adds to it. Marcus's is (released − λ)²/4λ, for the mean relaxation energy λ, where the two are within twofold. A capture is inverted if it releases more than the final charge's relaxation energy. Light's energies are vertical ones, between the level and that band's edge. They're given where they lie in the gap and both charges keep the carrier on the defect, and don't show that it glows. A width is at half height, for a Gaussian. It takes one vibration along the line for all those in the cell, and so is narrower than they would give wherever soft and stiff ones both take part. A cross-section is for direct capture by many phonons alone, into one final structure, and is the coefficient over √(3kT/m), with the density-of-states mass. It leaves out capture through excited or hydrogen-like states, other vibrations, Auger capture and light, so a real one can be far larger. The carrier is taken to be in its band, though many oxides trap holes by themselves. A host's atom between the sites, with an empty site beside it, has sometimes just swung aside by about 1 Å, with its bonds whole. A small v is a vacancy.", "notes_with_values_in_HSE06_unless_they_name_another_method": ["Some of these results are doubtful; see the notes after them."], "band_gap_eV": {"HSE06": 7.82, "DD-r²SCAN": 10.58, "HISS": 8.97, "r²SCAN": 6.61}, "level_above_valence_band_eV": {"HSE06": 4.96, "DD-r²SCAN": 6.49, "HISS": 5.59, "r²SCAN": 4.01}, "distance_between_the_minima_u½Å": {"HSE06": 2.71, "DD-r²SCAN": 2.93, "HISS": 2.9, "r²SCAN": 2.58}, "longest_move_of_an_atom_Å": {"HSE06": 0.61, "DD-r²SCAN": 0.61, "HISS": 0.63, "r²SCAN": 0.61}, "part_of_each_relaxation_energy_from_ions_beyond_the_cell_eV": 0.33, "states": [{"charge": 1, "net_spin_μB": 0, "structure_in_HSE06": "One H lies between the sites, with 1 O at 0.96 Å. One C lies 0.77 Å from a 4-fold site of Si, with 3 O at 1.27 to 1.28 Å. Those two atoms are 2.82 Å apart.", "relaxation_energy_eV": {"HSE06": 2.75, "DD-r²SCAN": 2.95, "HISS": 2.88, "r²SCAN": 2.67}, "phonon_energy_meV": {"HSE06": 70, "DD-r²SCAN": 68, "HISS": 67, "r²SCAN": 72}, "Huang_Rhys_factor": {"HSE06": 37.0, "DD-r²SCAN": 41.0, "HISS": 41.0, "r²SCAN": 35.0}}, {"charge": 0, "net_spin_μB": 1, "structure_in_HSE06": "One H lies between the sites, with 1 O at 0.96 Å. One C lies between the sites, with 3 O at 1.33 to 1.38 Å. A 4-fold site of Si is empty, 1.48 Å from the H and 1.09 Å from the C. Those two atoms are 2.52 Å apart.", "relaxation_energy_eV": {"HSE06": 2.04, "DD-r²SCAN": 2.23, "HISS": 2.14, "r²SCAN": 2.0}, "phonon_energy_meV": {"HSE06": 74, "DD-r²SCAN": 73, "HISS": 72, "r²SCAN": 77}, "Huang_Rhys_factor": {"HSE06": 26.0, "DD-r²SCAN": 29.0, "HISS": 28.0, "r²SCAN": 24.0}}], "electron_capture": {"reaction": "C_Si–H_i(+1) + e⁻ → C_Si–H_i(0)", "centre": "attractive", "energy_released_eV": {"HSE06": 2.86, "DD-r²SCAN": 4.09, "HISS": 3.38, "r²SCAN": 2.6}, "barrier_rests_on_an_extended_curve_in": "r²SCAN", "barrier_on_the_curves_eV": {"HSE06": "not found, as the level stops moving", "DD-r²SCAN": "not found, as the level stops moving", "HISS": "not found, as the level stops moving"}, "Marcus's_barrier_eV": {"HSE06": 0.02, "DD-r²SCAN": 0.22, "HISS": 0.08, "r²SCAN": 0.01}, "emitted_light_eV": {"HSE06": 0.82, "DD-r²SCAN": 1.86, "HISS": 1.24, "r²SCAN": 0.6}, "its_width_at_0_K_eV": {"HSE06": 0.56, "DD-r²SCAN": 0.56, "HISS": 0.56}, "absorbed_light_that_frees_the_carrier_eV": {"HSE06": 5.61, "DD-r²SCAN": 7.04, "HISS": 6.26, "r²SCAN": 5.27}, "doubts_on_the_cross_section": "An attractive centre often captures much faster through its hydrogen-like states.", "direct_multiphonon_cross_section_at_300_K_cm²": {"r²SCAN": 2.7e-14}, "in_HSE06": {"coupling_eV_per_u½Å": 0.036, "coupling_taken_at": "C_Si–H_i(0)", "Sommerfeld_factor_at_300_K": 25.0}}, "hole_capture": {"reaction": "C_Si–H_i(0) + h⁺ → C_Si–H_i(+1)", "centre": "neutral", "energy_released_eV": {"HSE06": 4.96, "DD-r²SCAN": 6.49, "HISS": 5.59, "r²SCAN": 4.01}, "Marcus's_barrier_eV": {"HSE06": 0.69, "DD-r²SCAN": 1.47, "HISS": 0.95, "r²SCAN": 0.3}, "emitted_light_eV": {"HSE06": 2.22, "DD-r²SCAN": 3.54, "HISS": 2.71, "r²SCAN": 1.34}, "its_width_at_0_K_eV": {"HSE06": 0.86, "DD-r²SCAN": 0.87, "HISS": 0.86, "r²SCAN": 0.84}, "absorbed_light_that_frees_the_carrier_eV": {"HSE06": 7.01, "DD-r²SCAN": 8.72, "HISS": 7.73, "r²SCAN": 6.01}, "direct_multiphonon_cross_section_at_300_K_cm²": {"HSE06": 6.2e-22, "DD-r²SCAN": "under 1e-24", "HISS": 3.9e-24, "r²SCAN": 1.1e-18}, "in_HSE06": {"coupling_eV_per_u½Å": 0.0036, "coupling_taken_at": "C_Si–H_i(+1)", "Sommerfeld_factor_at_300_K": 1.0, "coefficient_at_300_K_cm³_per_s": 3.5e-15, "cross_section_cm²": {"150 K": 5.5e-22, "450 K": 1.3e-21}, "its_activation_energy_near_300_K_eV": 0.03}}, "agreement_between_methods": {"the_level_lies": {"in the gap's upper half": "HSE06, DD-r²SCAN, HISS and r²SCAN"}, "the_electron's_capture_is": {"inverted": "HSE06, DD-r²SCAN, HISS and r²SCAN"}, "the_hole's_capture_is": {"inverted": "HSE06, DD-r²SCAN, HISS and r²SCAN"}, "range_of_λ_among_the_hybrids_as_percent_of_its_mean": 8}, "atoms_in_HSE06": {"orbital_that_takes_the_carrier": "By Löwdin's projections at x = 0.5 and one k-point, which can make like atoms differ, it has 58% on C1 (mostly p), 11% on O3 (mostly p), 11% on O2 (mostly p) and 10% on O4 (mostly p), and 0% on the half of the atoms that is furthest from the defect.", "bonds_and_near_distances_that_change_most_Å_from_+1_to_0": ["Si3–O2 1.699 → 1.605", "O4–C1 1.282 → 1.375", "O3–C1 1.277 → 1.362", "Si1–O3 1.718 → 1.645", "O2–C1 1.268 → 1.329", "O4–Si2 1.705 → 1.645"], "columns": "atom | place at x = 0, in Å from the defect's middle | move to x = 1, in Å | moments at x = 0 and 1, in μB | Bader charges likewise", "nearest_atoms": ["H1 | 0.99 0.80 0.61 | -0.38 -0.43 -0.22 | 0.00 0.00 | 0.62 0.63", "C1 | -0.99 -0.80 -0.61 | -0.28 -0.06 -0.13 | 0.00 0.56 | 2.50 1.80", "O1 | 1.16 -0.14 0.49 | 0.24 -0.02 -0.20 | 0.00 0.00 | -1.44 -1.46", "O2 | -0.41 -1.55 -1.45 | -0.04 -0.13 0.06 | 0.00 0.12 | -1.42 -1.48", "O4 | -1.15 0.45 -0.88 | 0.13 0.02 -0.11 | 0.00 0.10 | -1.41 -1.42", "Si1 | -2.84 -0.84 1.41 | 0.04 0.01 0.02 | 0.00 0.02 | 3.35 3.34", "Si3 | 0.63 -2.76 -2.04 | -0.06 0.01 0.03 | 0.00 0.02 | 3.35 3.36"]}, "curves_in_HSE06": {"columns": "x | Q in u½Å | the cell's energy in eV above its own minimum, of C_Si–H_i(+1) | of C_Si–H_i(0). Brackets mark a point that the curve leaves out, as one charge's electrons are changing their state there or before it, and a dash one that wasn't obtained.", "points": ["-0.75 | -2.04 | 2.560 | (4.133)", "-0.54 | -1.47 | 1.381 | (3.256)", "-0.35 | -0.96 | 0.602 | 2.593", "-0.19 | -0.52 | 0.172 | 2.131", "0.00 | 0.00 | 0.000 | 1.708", "0.17 | 0.45 | 0.112 | 1.407", "0.33 | 0.90 | 0.395 | 1.112", "0.50 | 1.36 | 0.769 | 0.781", "0.67 | 1.81 | 1.197 | 0.425", "0.83 | 2.26 | 1.718 | 0.125", "1.00 | 2.71 | 2.415 | 0.000", "1.18 | 3.21 | 3.466 | 0.183", "1.33 | 3.60 | 4.532 | 0.606", "1.50 | 4.06 | 5.972 | 1.389", "1.68 | 4.56 | 7.729 | 2.569"]}, "host_crystal": {"primitive_cell_Å": ["4.9192 0.0000 0.0000", "-2.4596 4.2602 0.0000", "0.0000 0.0000 5.4160"], "supercell_matrix": [[-2, 1, 0], [-2, -3, 0], [2, 1, 2]], "nearest_image_Å": 13, "means_over_directions_in_r²SCAN": {"optical_permittivity": 2.4, "static_permittivity": 4.5, "mean_longitudinal_optical_phonon_meV": 124}, "masses_of_one_band_and_valley_in_HSE06": {"electron": {"density_of_states": 0.49, "harmonic_mean": 0.49}, "hole": {"density_of_states": 4.2, "harmonic_mean": 3.0}}}, "notes_on_the_results": {"notes_with_values_in_HSE06_unless_they_name_another_method": ["This C_Si–H_i(+1) lies 0.12 eV above the lowest that was found at that charge, and so is metastable. The level between the two charges' lowest states is at 5.09 eV from the valence band's edge.", "In C_Si–H_i(0), C has left its site.", "C_Si–H_i(0) is never the lowest charge (a negative U), by at least 0.13 eV: +1 and -1 are equal at 4.96 eV from the valence band's edge.", "In HSE06, DD-r²SCAN and HISS the level stops moving along the line before it reaches the conduction band. An excited state, which an extended curve may follow, or other motions could still take it there, so this doesn't show that electrons are captured slowly.", "In HSE06, DD-r²SCAN, HISS and r²SCAN an atom moves by over 0.6 Å, so one straight vibration describes the change only roughly.", "A level that involves a strongly relaxed state can depend on the cell. "]}, "run_times": ["HSE06 relaxation and search for lower electronic states in our DFT code, 4 runs (145 atoms): 18 to 23 s each on one H100.", "HSE06 in our DFT code: both charges' relaxations, the points of both curves, and the searches for lower electronic states (145 atoms): 175 s on one H100.", "HSE06 relaxation of the perfect supercell, and band edges in the primitive cell, in our DFT code (144 atoms): 15 s on one H200.", "HSE06 electron–phonon couplings with the band edges in our DFT code (145 atoms): 115 s on one H100.", "DD-r²SCAN in our DFT code: both charges' relaxations, the points of both curves, and the searches for lower electronic states (145 atoms): 186 s on one H100.", "DD-r²SCAN relaxation of the perfect supercell, and band edges in the primitive cell, in our DFT code (144 atoms): 14 s on one H200.", "HISS in our DFT code: both charges' relaxations, the points of both curves, and the searches for lower electronic states (145 atoms): 185 s on one H100.", "HISS relaxation of the perfect supercell, and band edges in the primitive cell, in our DFT code (144 atoms): 24 s on one H200.", "r²SCAN in our DFT code: both charges' relaxations, the points of both curves, and the searches for lower electronic states (145 atoms): 564 s on 32 vCPUs (AMD EPYC 9755).", "r²SCAN relaxation of the perfect supercell, and band edges in the primitive cell, in our DFT code (144 atoms): 10 s on 32 vCPUs (AMD EPYC)."]}